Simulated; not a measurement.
{"formula": "Nb2Pt9Ag", "space_group": "P4/mmm", "property": "orbital make-up of the electronic states", "method": {"name": "r²SCAN, with Löwdin's projections of the states", "program": "our DFT code", "known_error": "In our tests on 61 crystals, our DFT code and VASP agreed within 0.05 eV on a centre and 1 point on a share nine times in ten, but another choice of orbitals often changes a share by 10 to 60% of itself, and typically moves a centre by 0.1 eV, or by 0.3 for an early metal's d and 0.7 for a metal's p."}, "notes": ["Our DFT code projects the states on free atoms' orbitals, made orthogonal by Löwdin's method, and our own script averages over energy, so counts and shares are approximate.", "A shell's centre is the mean energy of the middle 80% of its filled states, over all its element's atoms, and its marks are the means around their 10% and 90% points. Its count includes its share of the bonds, so a formally empty shell has one too.", "Energies are from the Fermi level, and states are counted down to −12 eV, or −17 for Nb 4d. A shell may have gaps between its marks, so its centre is a mean and needn't be a level. Weight in a distant band can pull a mark far out, and the centre too.", "Densities of states are of both spins, and are converged to about 5%, except beside narrow peaks and in dips. Those at the Fermi level are averaged over about 0.1 eV, so beside a steep edge they take in its tail.", "The rest of the states lies in shells that aren't named, such as most elements' outer s, or in no orbital, as between the atoms. Most metals' empty p shells aren't projected on, so their neighbours' counts and shares take in part of that weight.", "These states are calculated without spin–orbit coupling, which would split Pt 5d."], "structure": {"cell": {"a": 3.987, "c": 11.829}, "sites": [["Nb", "2g", 0, 0, 0.3251], ["Pt", "1c", 0.5, 0.5, 0], ["Pt", "2e", 0, 0.5, 0.5], ["Pt", "2h", 0.5, 0.5, 0.3372], ["Pt", "4i", 0, 0.5, 0.1735], ["Ag", "1a", 0, 0, 0]], "relaxed_in": "r²SCAN", "starting_structure": "a calculated one from the Alexandria database"}, "values": {"filled_shells": {"Nb 4d": {"electrons_per_atom": 4.0, "centre_eV": -4.0, "lower_mark_eV": -6.7, "upper_mark_eV": -1.1}, "Pt 5d": {"electrons_per_atom": 8.9, "centre_eV": -3.7, "lower_mark_eV": -6.2, "upper_mark_eV": -1.1}, "Ag 4d": {"electrons_per_atom": 9.8, "centre_eV": -4.26, "lower_mark_eV": -6.0, "upper_mark_eV": -2.0}}, "states_at_the_fermi_level_per_eV_per_atom": 0.43, "mean_states_per_eV_per_atom_in_ranges_from_the_fermi_level": {"−1.5 to 0 eV": 0.77, "−0.3 to 0 eV": 0.61, "0 to 0.3 eV": 0.24, "0 to 1.5 eV": 0.78}, "shares_at_the_fermi_level_percent": {"Pt 5d": 74, "Nb 4d": 12, "Ag 4d": 4, "the rest": 10}, "states_at_the_fermi_level_per_eV_per_atom_of_its_element": {"Nb 4d": 0.32, "Pt 5d": 0.43, "Ag 4d": 0.19}}, "ground_state": {"method": "r²SCAN", "program": "our DFT code", "energy_above_hull_meV_per_atom": 4, "magnetic_order": "none"}, "notes_on_the_results": {"notes": ["Within 1.5 eV of the Fermi level the density of states, per eV and atom and averaged over about 0.1 eV, is highest (1.38) at +0.85 eV. Within 1.5 eV of the Fermi level it is lowest (0.13) at +0.30 eV."]}, "run_times": {"this_property": ["Our DFT code, r²SCAN single point with density of states (12 atoms, 243 k-points, 1,734-point k-mesh for the density of states): 20 s on 16 vCPUs (AMD EPYC)."]}}